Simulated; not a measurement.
{"formula": "ZrSiO4", "space_group": "I4_1/amd", "property": "a dopant's or impurity's charge states, levels and formation energy", "of": {"defect": "Re on Zr's site"}, "series": ["Guests on Zr's site in ZrSiO4 (I4_1/amd)", "Re on Zr's site in different crystals"], "results": {"r²SCAN": {"method": {"name": "r²SCAN supercell at one k-point, searched from several starting structures in PBEsol, corrected for its size, and set against HSE06's band edges, with the energies of the states that are stable or nearly so from a larger supercell of 252 atoms", "program": "VASP 6.6.1 for the supercells and the alignment of the band edges, and our DFT code for the host's permittivities, gap in HSE06 and competing phases, with our own scripts for the search, the relaxations and the size correction", "known_error": "As it's run here, against 33 measured levels of 4d and 5d metals on a site (21 in Si or Ge), this method was 0.18 eV off on average, or 14% of the gap (35% at worst), and mostly too high, where guessing mid-gap is 26% off. Any that it didn't find in the gap (5) count as at its edge. That passed our mark. The tests of the method as it's run here weren't blind: the calculation, and our rules for which values count, were refined after results on those cases had been seen, though nothing was fitted to them. Formation energies were checked only for 8 interstitial 3d metals in Si, and were 0.43 eV (16%) from measured ones on average, and mostly too low.", "formation_energies": "They are VASP's, all lowered by 0.26 eV, which is our DFT code's difference from it on single points at a charge of 0, each with its own elements. That is because VASP's PAW files here are lighter. At a charge of +3 the shifted energy still lies about 0.32 eV above our DFT code's."}, "values": {"host_band_gap_in_HSE06_eV": 6.45, "stable_charges": [3, 2, 1, 0, -1, -2, -3], "transition_levels": [{"charges": "+3/+2", "above_valence_band_eV": 1.06, "below_conduction_band_eV": 5.39}, {"charges": "+2/+1", "above_valence_band_eV": 2.13, "below_conduction_band_eV": 4.32}, {"charges": "+1/0", "above_valence_band_eV": 3.16, "below_conduction_band_eV": 3.29}, {"charges": "0/-1", "above_valence_band_eV": 4.9, "below_conduction_band_eV": 1.54}, {"charges": "-1/-2", "above_valence_band_eV": 5.65, "below_conduction_band_eV": 0.8}, {"charges": "-2/-3", "above_valence_band_eV": 6.31, "below_conduction_band_eV": 0.13}], "formation_energy_with_fermi_level_at_valence_band_top_eV": {"+3": -3.4, "+2": -2.34, "+1": -0.22, "0": 2.94, "-1": 7.84, "-2": 13.5, "-3": 19.81}, "formation_energy_with_fermi_level_in_mid_gap_eV": 2.94, "growth_for_these_energies": {"favours_the_defect": "most", "chemical_potentials_from_elements_at_0_K_eV": {"Re": 0.0, "Zr": -6.55}, "in_equilibrium_with": ["solid ReO₂ from the Materials Project", "solid SiO₂ from the Materials Project"]}, "unpaired_electrons": {"+3": 0, "+2": 1, "+1": 2, "0": 3, "-1": 2, "-2": 1, "-3": 0}, "capture_of_a_carrier": {"charge_before": 1, "captures": "electron", "zero_phonon_line_eV": 3.29, "relaxation_energy_eV": 1.56, "mean_phonon_energy_meV": 64, "huang_rhys_factor": 24.3, "classical_barrier_to_nonradiative_capture_eV": 0.48, "emission_peak_if_radiative_eV": 1.73, "emission_width_at_300_K_eV": 0.81}}, "bader_charges": {"method": "Bader's partition of r²SCAN's density in our DFT code, on VASP's structures and spins, in units of e. They are usually much smaller than formal charges.", "by_the_cell's_charge": {"+3": {"guest": 3.1, "atom_that_it_replaces": 2.77, "nearest_neighbours": [{"element": "O", "count": 8, "mean_charge": -1.32, "in_the_perfect_crystal": -1.52}]}, "+2": {"guest": 2.92, "atom_that_it_replaces": 2.77, "nearest_neighbours": [{"element": "O", "count": 8, "mean_charge": -1.37, "in_the_perfect_crystal": -1.52}]}, "+1": {"guest": 2.68, "atom_that_it_replaces": 2.77, "nearest_neighbours": [{"element": "O", "count": 7, "mean_charge": -1.42, "in_the_perfect_crystal": -1.52}]}, "0": {"guest": 2.37, "atom_that_it_replaces": 2.77, "nearest_neighbours": [{"element": "O", "count": 6, "mean_charge": -1.46, "in_the_perfect_crystal": -1.52}]}, "−1": {"guest": 1.92, "atom_that_it_replaces": 2.77, "nearest_neighbours": [{"element": "O", "count": 6, "mean_charge": -1.49, "in_the_perfect_crystal": -1.52}]}, "−2": {"guest": 1.32, "atom_that_it_replaces": 2.77, "nearest_neighbours": [{"element": "Si", "count": 1, "mean_charge": 3.25, "in_the_perfect_crystal": 3.32}, {"element": "O", "count": 6, "mean_charge": -1.48, "in_the_perfect_crystal": -1.52}]}, "−3": {"guest": 1.12, "atom_that_it_replaces": 2.77, "nearest_neighbours": [{"element": "Si", "count": 1, "mean_charge": 3.27, "in_the_perfect_crystal": 3.32}, {"element": "O", "count": 5, "mean_charge": -1.5, "in_the_perfect_crystal": -1.52}]}}}, "second_code": {"method": "Our DFT code repeated the stable states in r²SCAN as single points on VASP's structures and spins, with its own PAW files and its own energies of the elements. It then searched each for a lower electronic state, with the spin free and the atoms held. The structures, the band edges, any change in a larger supercell and any hydrogen-like estimate are taken from the first calculation, so those aren't checked.", "levels_above_valence_band": {"(+3/+2)": {"VASP_eV": 1.06, "dft_eV": 1.18, "difference_as_percent_of_the_gap": 2.0}, "(+2/+1)": {"VASP_eV": 2.13, "dft_eV": 2.23, "difference_as_percent_of_the_gap": 1.5}, "(+1/0)": {"VASP_eV": 3.16, "dft_eV": 3.25, "difference_as_percent_of_the_gap": 1.4}, "(0/−1)": {"VASP_eV": 4.9, "dft_eV": 5.01, "difference_as_percent_of_the_gap": 1.6}, "(−1/−2)": {"VASP_eV": 5.65, "dft_eV": 5.71, "difference_as_percent_of_the_gap": 0.8}, "(−2/−3)": {"VASP_eV": 6.31, "dft_eV": 6.3, "difference_as_percent_of_the_gap": -0.2}}, "formation_energy_from_the_elements_in_mid_gap": {"VASP_eV": 9.76, "dft_eV": 9.49, "difference_as_percent": -2.7}, "search_by_charge": {"+3": "It found no state more than 0.05 eV lower.", "+2": "It found no state more than 0.05 eV lower.", "+1": "It found no state more than 0.05 eV lower.", "0": "It found no state more than 0.05 eV lower.", "−1": "It found no state more than 0.05 eV lower.", "−2": "It found no state more than 0.05 eV lower.", "−3": "It found no state more than 0.05 eV lower."}}, "g0w0": {"method": "Our DFT code ran G₀W₀ from r²SCAN, without spin–orbit coupling, on the host's own cell, with a k-mesh of 3×3×3, and on the defect's closed shells, with the supercell's 96 sites and one k-point. A closed shell's quasiparticle gives the level with the atoms held, and our own code corrects that for the cell's size, taking its charge as a point. VASP's energy of the relaxation that follows is added where an electron leaves, and subtracted where one arrives. A level that takes several electrons at once is the mean of its steps. These levels weren't converged in the cell's size or checked against measurements, and a d or f level can depend strongly on the functional from which G₀W₀ starts.", "host's_gap_eV": 7.19, "levels": {"(+3/+2)": {"r²SCAN's_level_as_percent_of_HSE06's_gap": 16, "G₀W₀'s_level_above_its_valence_band_eV": 1.14, "as_percent_of_its_gap": 16, "steps": [{"from_charge": 3, "to_charge": 2, "G₀W₀'s_level_with_the_atoms_held_eV": 1.9, "r²SCAN's_relaxation_energy_eV": 0.72, "change_in_a_larger_supercell_eV": -0.04}]}, "(−2/−3)": {"r²SCAN's_level_as_percent_of_HSE06's_gap": 98, "G₀W₀'s_level_above_its_valence_band_eV": 6.8, "as_percent_of_its_gap": 95, "steps": [{"from_charge": -3, "to_charge": -2, "G₀W₀'s_level_with_the_atoms_held_eV": 5.41, "r²SCAN's_relaxation_energy_eV": 1.24, "change_in_a_larger_supercell_eV": 0.15}]}}}}, "HSE06": {"method": {"name": "HSE06 supercell at one k-point, with the atoms relaxed from where r²SCAN left them after a search in PBEsol, and corrected for its size, with r²SCAN's changes of energy in a larger supercell of 252 atoms", "program": "Our DFT code, after the semilocal runs in VASP 6.6.1, with our own scripts for the search, the relaxations and the size correction", "known_error": "As it's run here, against 33 measured levels of 4d and 5d metals on a site (21 in Si or Ge), this method was 0.12 eV off on average, or 10% of the gap (32% at worst), and mostly too high, where guessing mid-gap is 26% off. Any that it didn't find in the gap (6) count as at its edge. That passed our mark. The tests of the method as it's run here weren't blind: the calculation, and our rules for which values count, were refined after results on those cases had been seen, though nothing was fitted to them."}, "values": {"host_band_gap_eV": 6.46, "stable_charges": [3, 2, 1, 0, -1, -2, -3], "transition_levels": [{"charges": "+3/+2", "above_valence_band_eV": 0.83, "below_conduction_band_eV": 5.63}, {"charges": "+2/+1", "above_valence_band_eV": 2.0, "below_conduction_band_eV": 4.46}, {"charges": "+1/0", "above_valence_band_eV": 3.06, "below_conduction_band_eV": 3.4}, {"charges": "0/-1", "above_valence_band_eV": 4.89, "below_conduction_band_eV": 1.57}, {"charges": "-1/-2", "above_valence_band_eV": 5.82, "below_conduction_band_eV": 0.64}, {"charges": "-2/-3", "above_valence_band_eV": 6.3, "below_conduction_band_eV": 0.15}], "capture_of_a_carrier": {"charge_before": 1, "captures": "electron", "zero_phonon_line_eV": 3.4, "relaxation_energy_eV": 1.89, "mean_phonon_energy_meV": 69, "huang_rhys_factor": 27.5, "classical_barrier_to_nonradiative_capture_eV": 0.3, "emission_peak_if_radiative_eV": 1.51, "emission_width_at_300_K_eV": 0.91}}}, "DD-RSH-CAM": {"method": {"name": "DD-RSH-CAM supercell at one k-point, with the atoms relaxed from where r²SCAN left them after a search in PBEsol, and corrected for its size, with r²SCAN's changes of energy in a larger supercell of 252 atoms", "program": "Our DFT code, after the semilocal runs in VASP 6.6.1, with our own scripts for the search, the relaxations and the size correction", "known_error": "As it's run here, against 31 measured levels of 4d and 5d metals on a site (21 in Si or Ge), this method was 0.17 eV off on average, or 13% of the gap (32% at worst), and mostly too high, where guessing mid-gap is 25% off. Any that it didn't find in the gap (6) count as at its edge. That passed our mark. It gave no value for 2 more. The tests of the method as it's run here weren't blind: the calculation, and our rules for which values count, were refined after results on those cases had been seen, though nothing was fitted to them."}, "values": {"host_band_gap_eV": 8.0, "stable_charges": [3, 2, 1, 0, -1, -2, -3], "transition_levels": [{"charges": "+3/+2", "above_valence_band_eV": 1.41, "below_conduction_band_eV": 6.59}, {"charges": "+2/+1", "above_valence_band_eV": 2.56, "below_conduction_band_eV": 5.44}, {"charges": "+1/0", "above_valence_band_eV": 3.62, "below_conduction_band_eV": 4.38}, {"charges": "0/-1", "above_valence_band_eV": 5.82, "below_conduction_band_eV": 2.18}, {"charges": "-1/-2", "above_valence_band_eV": 7.03, "below_conduction_band_eV": 0.97}, {"charges": "-2/-3", "above_valence_band_eV": 7.24, "below_conduction_band_eV": 0.76}]}}}, "formation_energy_from_the_elements_in_mid_gap": {"about": "The guest comes from its element at 0 K, and any atom that it replaces returns to its own, so no compound limits their chemical potentials. The Fermi level is in the middle of HSE06's gap, and each method has its own lowest charge there. The elements have r²SCAN's structures and magnetic orders in each method, but for weak moments and moves worth under 0.05 eV, and any change that r²SCAN found in a larger supercell is added in each. Unless it's noted otherwise, the r²SCAN and rev-vdW-DF2 values are VASP's, shifted by our DFT code's difference from it on single points in r²SCAN. The HSE06 value comes from the same code and supercells as its levels, with no dispersion forces. The rev-vdW-DF2 value comes from single points in VASP on r²SCAN's structures and spins, at each charge within 0.5 eV of the lowest in r²SCAN. HSE06's and rev-vdW-DF2's formation energies haven't been checked against measurements. The charge in mid-gap is 0 in r²SCAN, 0 in HSE06, +1 in rev-vdW-DF2. HSE06's value rests on elemental Re and Zr, and a hybrid is poorly suited to a metal with partly filled d bands. The shift of VASP's values is 0.26 eV downwards.", "r²SCAN": {"program": "VASP, shifted towards our DFT code", "charge": 0, "energy_eV": 9.49}, "HSE06": {"program": "our DFT code", "charge": 0, "energy_eV": 9.31, "by_charge_with_fermi_level_at_valence_band_top_eV": {"+3": 3.42, "+2": 4.25, "+1": 6.25, "0": 9.31, "−1": 14.2, "−2": 20.02, "−3": 26.32}}, "rev-vdW-DF2": {"program": "VASP, shifted towards our DFT code", "charge": 1, "energy_eV": 9.35}, "agreement": {"on_the_sign": "they agree", "spread_eV": 0.18, "spread_as_percent_of_the_mean_size": 2}}, "explaining_quantities": {"about": "These are for the first supercell, and the charges that came out stable, except those whose energy is only an estimate. Each functional relaxes from the last one's structure, and stops once it's predicted to gain under 8 meV more (16 in r²SCAN, after its first step), so distances may be a few hundredths of an Å off its own minimum, or still the last one's. One k-point can split bonds that should be equal, by as much as 6% for a soft centre in a narrow gap, and so a splitting of that size doesn't show a real distortion. A guest's move off its site may be false too. Orbitals are Kohn–Sham ones at the supercell's one k-point, which misses the band edges, and count from that functional's own valence-band top with no correction for the cell's charge, so they aren't transition levels. The nearest atoms needn't all be bonded.", "host_band_edges_on_r²SCAN's_structure_with_the_mean_potentials_aligned": {"r²SCAN": {"valence_band_top_eV": 0.0, "conduction_band_bottom_eV": 5.23}, "HSE06": {"valence_band_top_eV": -0.82, "conduction_band_bottom_eV": 5.63}}, "host_static_permittivity_in_r²SCAN_principal_values": [11.9, 12.6, 12.6], "r²SCAN": {"moments_and_shares": "within VASP's atomic spheres", "nearest_atoms_of_the_replaced_atom_Å": {"O": [2.13, 2.13, 2.13, 2.13, 2.28, 2.28, 2.28, 2.28]}, "by_charge": {"+3": {"nearest_atoms_Å": {"O": [1.95, 1.95, 1.96, 1.96, 2.12, 2.12, 2.12, 2.12]}, "guest_off_its_site_Å": 0.01, "largest_move_of_a_host_atom_Å": 0.19, "the_cell's_moment_μB": 0, "highest_filled_orbital": {"eV": -0.05, "percent_on_the_guest": 0}, "lowest_empty_orbital": {"eV": 1.05, "percent_on_the_guest": 61}}, "+2": {"nearest_atoms_Å": {"O": [2.02, 2.02, 2.02, 2.02, 2.11, 2.11, 2.11, 2.11]}, "guest_off_its_site_Å": 0.01, "largest_move_of_a_host_atom_Å": 0.17, "the_cell's_moment_μB": 1, "moment_on_the_guest_μB": 0.78, "highest_filled_orbital": {"eV": 0.82, "percent_on_the_guest": 58}, "lowest_empty_orbital": {"eV": 2.2, "percent_on_the_guest": 73}}, "+1": {"no_atom_moved_in_this_functional": true, "nearest_atoms_Å": {"O": [2.0, 2.04, 2.04, 2.08, 2.08, 2.09, 2.12, 2.71]}, "guest_off_its_site_Å": 0.18, "largest_move_of_a_host_atom_Å": 0.26, "the_cell's_moment_μB": 2, "moment_on_the_guest_μB": 1.64, "highest_filled_orbital": {"eV": 1.11, "percent_on_the_guest": 63}, "lowest_empty_orbital": {"eV": 2.99, "percent_on_the_guest": 79}}, "0": {"nearest_atoms_Å": {"O": [2.04, 2.05, 2.05, 2.05, 2.13, 2.13, 2.72, 2.72]}, "guest_off_its_site_Å": 0.33, "largest_move_of_a_host_atom_Å": 0.16, "the_cell's_moment_μB": 3, "moment_on_the_guest_μB": 2.53, "highest_filled_orbital": {"eV": 1.88, "percent_on_the_guest": 71}, "lowest_empty_orbital": {"eV": 3.94, "percent_on_the_guest": 83}}, "-1": {"nearest_atoms_Å": {"O": [2.09, 2.1, 2.1, 2.11, 2.17, 2.18, 2.75], "Si": [2.7]}, "guest_off_its_site_Å": 0.38, "largest_move_of_a_host_atom_Å": 0.28, "the_cell's_moment_μB": 2, "moment_on_the_guest_μB": 1.74, "highest_filled_orbital": {"eV": 4.02, "percent_on_the_guest": 84}, "lowest_empty_orbital": {"eV": 4.91, "percent_on_the_guest": 80}}, "-2": {"nearest_atoms_Å": {"O": [2.11, 2.11, 2.15, 2.15, 2.27, 2.27, 3.05], "Si": [2.31]}, "guest_off_its_site_Å": 0.62, "largest_move_of_a_host_atom_Å": 0.37, "the_cell's_moment_μB": 1, "moment_on_the_guest_μB": 0.95, "highest_filled_orbital": {"eV": 3.83, "percent_on_the_guest": 79}, "lowest_empty_orbital": {"eV": 5.08, "percent_on_the_guest": 76}}, "-3": {"nearest_atoms_Å": {"O": [2.1, 2.11, 2.11, 2.18, 2.2, 2.78], "Si": [2.49], "Zr": [2.66]}, "guest_off_its_site_Å": 0.77, "largest_move_of_a_host_atom_Å": 0.85, "the_cell's_moment_μB": 0, "highest_filled_orbital": {"eV": 4.05, "percent_on_the_guest": 77}, "lowest_empty_orbital": {"eV": 5.2, "percent_on_the_guest": 1}}}}, "HSE06": {"moments_and_shares": "Hirshfeld's and Voronoi's, in our DFT code", "nearest_atoms_of_the_replaced_atom_Å": {"O": [2.14, 2.14, 2.14, 2.14, 2.27, 2.27, 2.27, 2.27]}, "by_charge": {"+3": {"nearest_atoms_Å": {"O": [1.93, 1.93, 1.93, 1.93, 2.11, 2.11, 2.11, 2.11]}, "guest_off_its_site_Å": 0.0, "largest_move_of_a_host_atom_Å": 0.22, "the_cell's_moment_μB": 0, "highest_filled_orbital": {"eV": -0.04, "percent_on_the_guest": 0}, "lowest_empty_orbital": {"eV": 2.22, "percent_on_the_guest": 51}}, "+2": {"nearest_atoms_Å": {"O": [2.01, 2.01, 2.01, 2.01, 2.09, 2.09, 2.09, 2.09]}, "guest_off_its_site_Å": 0.0, "largest_move_of_a_host_atom_Å": 0.19, "the_cell's_moment_μB": 1, "moment_on_the_guest_μB": 0.74, "highest_filled_orbital": {"eV": 0.84, "percent_on_the_guest": 45}, "lowest_empty_orbital": {"eV": 3.51, "percent_on_the_guest": 60}}, "+1": {"nearest_atoms_Å": {"O": [1.99, 2.04, 2.04, 2.05, 2.05, 2.09, 2.1, 2.73]}, "guest_off_its_site_Å": 0.18, "largest_move_of_a_host_atom_Å": 0.28, "the_cell's_moment_μB": 2, "moment_on_the_guest_μB": 1.54, "highest_filled_orbital": {"eV": 1.17, "percent_on_the_guest": 49}, "lowest_empty_orbital": {"eV": 4.39, "percent_on_the_guest": 64}}, "0": {"nearest_atoms_Å": {"O": [2.02, 2.02, 2.03, 2.03, 2.14, 2.14, 2.74], "Si": [2.74]}, "guest_off_its_site_Å": 0.35, "largest_move_of_a_host_atom_Å": 0.17, "the_cell's_moment_μB": 3, "moment_on_the_guest_μB": 2.36, "highest_filled_orbital": {"eV": 1.93, "percent_on_the_guest": 59}, "lowest_empty_orbital": {"eV": 5.38, "percent_on_the_guest": 67}}, "-1": {"nearest_atoms_Å": {"O": [2.07, 2.07, 2.08, 2.1, 2.19, 2.19, 2.78], "Si": [2.68]}, "guest_off_its_site_Å": 0.39, "largest_move_of_a_host_atom_Å": 0.28, "the_cell's_moment_μB": 2, "moment_on_the_guest_μB": 1.63, "highest_filled_orbital": {"eV": 4.2, "percent_on_the_guest": 70}, "lowest_empty_orbital": {"eV": 6.4, "percent_on_the_guest": 40}}, "-2": {"nearest_atoms_Å": {"O": [2.1, 2.1, 2.13, 2.13, 2.29, 2.29, 3.06], "Si": [2.31]}, "guest_off_its_site_Å": 0.63, "largest_move_of_a_host_atom_Å": 0.35, "the_cell's_moment_μB": 1, "moment_on_the_guest_μB": 0.88, "highest_filled_orbital": {"eV": 4.21, "percent_on_the_guest": 64}, "lowest_empty_orbital": {"eV": 6.5, "percent_on_the_guest": 0}}, "-3": {"nearest_atoms_Å": {"O": [2.06, 2.06, 2.12, 2.18, 2.21, 2.85], "Zr": [2.55], "Si": [2.62]}, "guest_off_its_site_Å": 0.76, "largest_move_of_a_host_atom_Å": 0.75, "the_cell's_moment_μB": 0, "highest_filled_orbital": {"eV": 4.45, "percent_on_the_guest": 65}, "lowest_empty_orbital": {"eV": 6.41, "percent_on_the_guest": 0}}}}, "DD-RSH-CAM": {"moments_and_shares": "Hirshfeld's and Voronoi's, in our DFT code", "nearest_atoms_of_the_replaced_atom_Å": {"O": [2.14, 2.14, 2.14, 2.14, 2.27, 2.27, 2.27, 2.27]}, "by_charge": {"+3": {"nearest_atoms_Å": {"O": [1.91, 1.92, 1.92, 1.92, 2.1, 2.1, 2.1, 2.1]}, "guest_off_its_site_Å": 0.0, "largest_move_of_a_host_atom_Å": 0.25, "the_cell's_moment_μB": 0, "highest_filled_orbital": {"eV": -0.02, "percent_on_the_guest": 0}, "lowest_empty_orbital": {"eV": 3.63, "percent_on_the_guest": 53}}, "+2": {"nearest_atoms_Å": {"O": [2.01, 2.02, 2.02, 2.02, 2.08, 2.08, 2.09, 2.09]}, "guest_off_its_site_Å": 0.0, "largest_move_of_a_host_atom_Å": 0.18, "the_cell's_moment_μB": 1, "moment_on_the_guest_μB": 0.81, "highest_filled_orbital": {"eV": 0.57, "percent_on_the_guest": 41}, "lowest_empty_orbital": {"eV": 4.98, "percent_on_the_guest": 62}}, "+1": {"nearest_atoms_Å": {"O": [1.99, 2.05, 2.05, 2.05, 2.05, 2.09, 2.1, 2.76]}, "guest_off_its_site_Å": 0.19, "largest_move_of_a_host_atom_Å": 0.3, "the_cell's_moment_μB": 2, "moment_on_the_guest_μB": 1.62, "highest_filled_orbital": {"eV": 0.87, "percent_on_the_guest": 45}, "lowest_empty_orbital": {"eV": 5.93, "percent_on_the_guest": 65}}, "0": {"nearest_atoms_Å": {"O": [2.01, 2.01, 2.04, 2.04, 2.16, 2.16, 2.75], "Si": [2.73]}, "guest_off_its_site_Å": 0.36, "largest_move_of_a_host_atom_Å": 0.17, "the_cell's_moment_μB": 3, "moment_on_the_guest_μB": 2.44, "highest_filled_orbital": {"eV": 1.61, "percent_on_the_guest": 57}, "lowest_empty_orbital": {"eV": 7.01, "percent_on_the_guest": 66}}, "-1": {"nearest_atoms_Å": {"O": [2.06, 2.06, 2.09, 2.11, 2.22, 2.22, 2.8], "Si": [2.69]}, "guest_off_its_site_Å": 0.4, "largest_move_of_a_host_atom_Å": 0.29, "the_cell's_moment_μB": 2, "moment_on_the_guest_μB": 1.67, "highest_filled_orbital": {"eV": 4.34, "percent_on_the_guest": 72}, "lowest_empty_orbital": {"eV": 8.01, "percent_on_the_guest": 1}}, "-2": {"nearest_atoms_Å": {"O": [2.11, 2.11, 2.12, 2.12, 2.33, 2.33, 3.06], "Si": [2.35]}, "guest_off_its_site_Å": 0.61, "largest_move_of_a_host_atom_Å": 0.34, "the_cell's_moment_μB": 1, "moment_on_the_guest_μB": 0.9, "highest_filled_orbital": {"eV": 4.63, "percent_on_the_guest": 67}, "lowest_empty_orbital": {"eV": 8.01, "percent_on_the_guest": 0}}, "-3": {"nearest_atoms_Å": {"O": [2.06, 2.06, 2.14, 2.2, 2.24, 2.88], "Zr": [2.54], "Si": [2.68]}, "guest_off_its_site_Å": 0.74, "largest_move_of_a_host_atom_Å": 0.68, "the_cell's_moment_μB": 0, "highest_filled_orbital": {"eV": 4.74, "percent_on_the_guest": 66}, "lowest_empty_orbital": {"eV": 7.93, "percent_on_the_guest": 0}}}}}, "structure": {"host": {"relaxed_in": "r²SCAN", "relaxed_by": "our DFT code", "origin_choice": 2, "cell": {"a": 6.623, "c": 5.988}, "sites": [["Zr", "4a", 0, 0.75, 0.125], ["Si", "4b", 0, 0.25, 0.375], ["O", "16h", 0, 0.066, 0.1958]], "starting_structure": "a measured one from the Crystallography Open Database"}, "defect_in_r²SCAN": {"supercell_vectors_Å": [[6.623, -6.623, 5.988], [6.623, 6.623, 5.988], [-6.623, -6.623, 5.988]], "the_16_nearest_atoms_from_the_guest_by_charge_Å": {"+3": [["O", 1.9, 0.01, -0.44], ["O", 0.0, -1.9, 0.45], ["O", -1.91, 0.01, -0.44], ["O", -0.01, 1.9, 0.45], ["O", -0.01, -1.15, -1.78], ["O", -0.01, 1.16, -1.78], ["O", 1.15, 0.0, 1.78], ["O", -1.16, 0.0, 1.78], ["Si", 0.0, 0.0, -2.96], ["Si", 0.0, 0.0, 2.97], ["Si", 3.24, 0.0, -1.5], ["Si", 0.0, -3.24, 1.51], ["Si", -3.24, 0.0, -1.5], ["Si", 0.0, 3.24, 1.51], ["Zr", 0.0, -3.38, -1.54], ["Zr", 3.38, 0.01, 1.54]], "+2": [["O", 1.98, 0.0, -0.43], ["O", 0.0, -1.97, 0.44], ["O", -1.98, 0.0, -0.43], ["O", 0.0, 1.98, 0.44], ["O", 0.0, -1.15, -1.77], ["O", 0.0, 1.16, -1.76], ["O", 1.15, 0.0, 1.77], ["O", -1.15, 0.0, 1.77], ["Si", 0.0, 0.01, -2.95], ["Si", 0.0, 0.0, 2.96], ["Si", 3.25, 0.0, -1.5], ["Si", 0.0, -3.25, 1.5], ["Si", -3.25, 0.0, -1.5], ["Si", 0.0, 3.25, 1.5], ["Zr", 0.0, -3.36, -1.51], ["Zr", 3.36, 0.0, 1.51]], "+1": [["O", 0.0, -1.98, 0.29], ["O", 1.97, 0.11, -0.54], ["O", -1.97, 0.11, -0.54], ["O", 1.17, 0.09, 1.72], ["O", -1.17, 0.09, 1.72], ["O", 0.0, 2.08, 0.24], ["O", 0.0, -0.95, -1.89], ["O", 0.0, 1.51, -2.25], ["Si", 0.0, 0.09, 2.88], ["Si", 0.0, 0.17, -3.12], ["Si", 0.0, -3.22, 1.37], ["Si", 0.0, 3.32, 1.33], ["Si", 3.22, 0.11, -1.62], ["Si", -3.22, 0.11, -1.62], ["Zr", 0.0, -3.22, -1.65], ["Zr", 3.35, 0.11, 1.37]], "0": [["O", 0.0, -2.04, 0.11], ["O", 0.0, 2.05, 0.11], ["O", 1.22, 0.0, 1.65], ["O", -1.22, 0.0, 1.65], ["O", 2.0, 0.0, -0.74], ["O", -2.0, 0.0, -0.74], ["O", 0.0, -1.3, -2.38], ["O", 0.0, 1.3, -2.39], ["Si", 0.0, 0.0, 2.75], ["Si", 0.0, 0.0, -3.32], ["Si", 0.0, -3.29, 1.17], ["Si", 0.0, 3.29, 1.17], ["Zr", 3.35, 0.0, 1.16], ["Zr", -3.35, 0.0, 1.16], ["Si", 3.23, 0.0, -1.82], ["Si", -3.23, 0.0, -1.82]], "-1": [["O", 0.0, -2.09, 0.03], ["O", 1.27, 0.09, 1.67], ["O", -1.27, 0.1, 1.67], ["O", 0.0, 2.11, 0.03], ["O", -2.03, 0.03, -0.77], ["O", 2.03, 0.03, -0.77], ["Si", 0.0, 0.05, 2.7], ["O", 0.0, -1.26, -2.45], ["O", 0.0, 1.39, -2.54], ["Si", 0.0, 0.04, -3.37], ["Si", 0.0, -3.29, 1.12], ["Si", 0.0, 3.32, 1.12], ["Zr", -3.32, 0.04, 1.12], ["Zr", 3.32, 0.04, 1.12], ["Zr", 0.0, -3.22, -1.89], ["Si", -3.24, 0.03, -1.86]], "-2": [["O", 0.0, -2.1, -0.18], ["O", 0.0, 2.1, -0.18], ["O", 1.49, 0.0, 1.55], ["O", -1.49, 0.01, 1.55], ["O", -2.04, 0.0, -0.99], ["O", 2.04, 0.0, -0.99], ["Si", 0.0, 0.0, 2.31], ["O", 0.0, 1.33, -2.75], ["O", 0.0, -1.32, -2.75], ["Si", 0.0, -3.31, 0.88], ["Si", 0.0, 3.32, 0.89], ["Zr", 3.36, 0.0, 0.86], ["Zr", -3.36, 0.0, 0.86], ["Si", 0.0, 0.0, -3.64], ["O", 0.0, -1.22, 3.43], ["O", 0.0, 1.22, 3.43]], "-3": [["O", 0.11, -1.7, 1.23], ["O", -0.75, -0.87, -1.77], ["O", 2.08, 0.31, 0.25], ["O", -2.16, 0.27, 0.21], ["O", -0.18, 1.7, -1.38], ["Si", -0.13, 0.47, -2.44], ["Zr", -0.05, -2.55, -0.76], ["O", -0.05, 2.58, 1.02], ["O", 1.24, 0.43, 2.7], ["O", -1.4, 0.41, 2.74], ["Si", 3.25, 0.39, -0.85], ["Si", -3.36, 0.38, -0.86], ["O", 2.08, -2.88, -0.44], ["O", -2.16, -2.85, -0.41], ["Si", -0.07, 0.41, 3.6], ["O", 1.14, 0.4, -3.45]]}}}, "notes": {"on all the methods": ["Charges from +3 to −3 were calculated, in a supercell of 96 atoms whose images lie 11.1 Å apart. There, at one mean-value k-point, away from Γ, VASP relaxed 116 defect structures with PBEsol, and then, with r²SCAN, the best at each charge that the defect held. A relaxation stops, often at its first step in the second functional, once it is predicted to gain under 4 meV more in the first or 8 meV in the second (16 after its first step), and that gain is counted. One that runs out of steps may have up to 50 meV left. The size correction (after Kumagai and Oba) uses a static permittivity of 11.9 to 12.6 by axis. Of the structures in PBEsol, 68 began from random distortions, at charges of +3, +2, +1, 0, −1, −2 and −3. Where PBEsol left other forms near the best there, the lowest few were relaxed in r²SCAN too. Last, 18 in PBEsol began from the best structure of a nearby charge. That stage found no clearly lower state that is counted.", "Only the nearest neighbours are listed, so longer bonds may be left out.", "Every value leaves out spin–orbit coupling, which in r²SCAN hardly changes the host's gap. It is strong in the 5d shell of Re, so any level or spin that involves that shell is less sure.", "The host was relaxed with its symmetry kept. On a coarser k-mesh that both codes took, VASP's gap with the supercell's PAW files differs from our DFT code's in HSE06 by +0.007 eV (+0.1%), and in DD-RSH-CAM by +0.024 eV (+0.3%).", "DD-RSH-CAM's share of exact exchange comes from the electronic permittivity in r²SCAN, and wasn't made self-consistent. Fitted to the screening in the random-phase approximation on r²SCAN's bands, its inverse range is 1.47 Å⁻¹.", "The search can still miss a lower structure. In 91 settled defects of a random sample, twelve further random starting structures at each charge that they held lowered the least energy at some Fermi level by over 0.1 eV in 11, in r²SCAN's first supercell. The median of those falls was 0.4 eV (17% of the gap), and the largest 1.9 eV. Counting unstable charges too, 27 of 424 states fell by over 0.1 eV. This record's values include no such further random structures.", "To scale any error here, 0.1 eV is 1.6% of this crystal's gap in HSE06. The tests and other runs of ours that the methods' notes cite mostly used earlier builds of the programs."], "on r²SCAN": ["Aligned by the mean electrostatic potential, HSE06's valence-band top lies 0.82 eV below r²SCAN's, and its conduction-band bottom 0.40 eV above r²SCAN's, whose gap is 5.23 eV with the supercell's settings. Unless it is said below, a deep level stays put while those edges move, so its depth changes by that edge's shift.", "With r²SCAN, VASP also relaxed the states that are stable or nearly so in a larger supercell, of 252 atoms whose images lie 14.5 Å apart, and corrected them likewise. That changed their energies by +0.07 eV at +3, +0.03 eV at +2, 0.00 eV at +1, 0.00 eV at 0, 0.00 eV at −1, −0.04 eV at −2 and +0.12 eV at −3. The results include those changes, while the structures and the relaxation that follows a capture are the first cell's. Any other charge takes the change of the nearest one that was repeated. Counting from the valence-band top, the first cell alone gave (+3/+2) at 1.10 eV; (+2/+1) at 2.15 eV; (+1/0) at 3.16 eV; (0/−1) at 4.90 eV; (−1/−2) at 5.69 eV; (−2/−3) at 6.16 eV. A still larger cell might move (−2/−3) by up to as much again, either way.", "At a charge of +3, it has 8 O at 1.95 to 2.12 Å, where Zr had 8 O at 2.14 to 2.27 Å. At a charge of +2, with one unpaired electron and 76% of the atoms' spin on one Re, it has 8 O at 2.02 to 2.11 Å, where Zr had 8 O at 2.14 to 2.27 Å. At a charge of +1, with two unpaired electrons and 85% of the atoms' spin on one Re, it has 7 O at 2.00 to 2.12 Å, where Zr had 8 O at 2.14 to 2.27 Å (of which 1 O is now 2.71 Å away). At a charge of 0, with three unpaired electrons and 87% of the atoms' spin on one Re, it has 6 O at 2.04 to 2.13 Å, where Zr had 8 O at 2.14 to 2.27 Å (of which 2 O are now 2.72 Å away), and lies 0.3 Å off the site. At a charge of −1, with two unpaired electrons and 90% of the atoms' spin on one Re, it has 6 O at 2.09 to 2.18 Å, where Zr had 8 O at 2.14 to 2.27 Å (of which 2 O are now 2.75 to 2.90 Å away), and lies 0.4 Å off the site.", "At a charge of +1 the defect can capture an electron from the conduction-band bottom, which frees 3.29 eV. The atoms then move, by 3.8 amu^½ Å in mass-weighted distance, and give 1.56 eV to phonons, so the emission peaks at 1.73 eV. Of that relaxation, 0.33 eV is the correction for the cell's size, mostly for the ions' polarisation beyond it. The motion and its forces are only those within the cell. By the forces that set off that motion, the phonons' mean energy is 64 meV, and so the Huang–Rhys factor is 24. That makes the band 0.74 eV wide at half its height in the cold, and 0.81 eV at 300 K. The two states' parabolas cross 0.48 eV up, which is the classical barrier to capture without light. Any error in HSE06's gap passes into these energies. Stiff modes rule the phonons' mean energy, so the Huang–Rhys factor is a lower bound. This isn't the light of a transition within Re's own d or f shells, which wasn't calculated. The electron is taken from its band's edge, though by this method it first traps itself in this crystal, by 0.57 eV, which would lower the zero-phonon line by as much. In our tests of an earlier version of this method in GaN, emission peaks were 0.15 to 0.9 eV too low, or 4 to 26% of its gap.", "Where Re has a partly filled d or f shell, its levels are less sure, since r²SCAN misplaces such a shell. That near the conduction-band bottom, and at so high a charge, (−2/−3) may not lie in the gap at all, given the error of the correction for the cell's size.", "O₂ is taken as no richer than at 1000 K and 1 bar, and all else is at 0 K. With the Fermi level less than 1.17 eV above the valence-band top its energy is below zero, so it would form until it had pushed the Fermi level back.", "The level (−2/−3) lies inside r²SCAN's own conduction band, and would leave the gap if it moved with that edge to HSE06's. By this method, the last electron at a charge of −3 is bound hardly more deeply, if at all, than one that traps itself in the perfect crystal, which gains 0.57 eV with its self-interaction avoided. So it may belong or pass to the host, and that charge may not be stable. Its structure at a charge of −2 and −3 isn't described here, and may differ by bonds that are broken or made. HSE06 often makes so wide a gap too narrow, by a few tenths of an eV or, in the widest, by over 2 eV, so levels may lie further from one edge or both than is given, and one just inside the true gap may be missed. The edges' error also passes into the formation energies of charged states, and of those with a shallow or localised carrier.", "The chemical potentials rest on energies at 0 K in r²SCAN, by our DFT code, of the elements, the host and any competing phases, each relaxed within its symmetry and searched for lower magnetic states in small cells. Those phases were picked from lists of known and predicted crystals by earlier calculations and learned potentials' estimates, so one may have been missed. Unmeasured cells that seem to be only the host with a little of the guest weren't counted.", "The formation energy depends only on the difference between the two chemical potentials, and other pairs may give the same."], "on HSE06": ["Our DFT code then relaxed the perfect cell and seven of the defect's structures in HSE06, on the same lattice. The perfect cell's atoms moved by up to 0.01 Å, which gained 0.01 eV, and the defect's structures were given the same moves beforehand. The valence-band top and the gap of 6.46 eV are HSE06's by our DFT code for the crystal's own cell, whose atoms were relaxed likewise, but on a k-mesh and with its symmetry kept. That widened the gap by 0.01 eV.", "At each structure's end our DFT code searched for a lower electronic state, with the net spin free. The atoms were held in that search, so it can miss a state that is lower only once they have moved. For the states that count it found none more than 0.03 eV lower.", "With r²SCAN, VASP also relaxed the states that are stable or nearly so in a larger supercell, of 252 atoms whose images lie 14.5 Å apart, and corrected them likewise. That changed their energies by +0.07 eV at +3, +0.03 eV at +2, 0.00 eV at +1, 0.00 eV at 0, 0.00 eV at −1, −0.04 eV at −2 and +0.12 eV at −3. HSE06 wasn't run in that cell, and its energies at those charges are given the same changes. A still larger cell might move a level by up to as much again, either way. Any other charge takes the change of the nearest one that was repeated.", "As the Fermi level rises through the gap, the defect's charge goes from +3 to +2, then +1, then 0, then −1, then −2, then −3. (+3/+2) lies 0.83 eV above the valence-band top and 5.63 eV below the conduction-band bottom. (+2/+1) lies 2.00 eV above the valence-band top and 4.46 eV below the conduction-band bottom. (+1/0) lies 3.06 eV above the valence-band top and 3.40 eV below the conduction-band bottom. (0/−1) lies 4.89 eV above the valence-band top and 1.57 eV below the conduction-band bottom. (−1/−2) lies 5.82 eV above the valence-band top and 0.64 eV below the conduction-band bottom. (−2/−3) lies 6.30 eV above the valence-band top and 0.15 eV below the conduction-band bottom.", "Counting from the valence-band top, the study from r²SCAN's energies, in HSE06's gap of 6.45 eV on r²SCAN's structure, has (+3/+2) at 1.06 eV; (+2/+1) at 2.13 eV; (+1/0) at 3.16 eV; (0/−1) at 4.90 eV; (−1/−2) at 5.65 eV; (−2/−3) at 6.31 eV.", "At a charge of +3, it has 8 O at 1.93 to 2.11 Å, where Zr had 8 O at 2.14 to 2.27 Å. At a charge of +2, with one unpaired electron and 72% of the atoms' spin on one Re, it has 8 O at 2.01 to 2.09 Å, where Zr had 8 O at 2.14 to 2.27 Å. At a charge of +1, with two unpaired electrons and 77% of the atoms' spin on one Re, it has 7 O at 1.99 to 2.10 Å, where Zr had 8 O at 2.14 to 2.27 Å (of which 1 O is now 2.73 Å away). At a charge of 0, with three unpaired electrons and 79% of the atoms' spin on one Re, it has 6 O at 2.02 to 2.14 Å, where Zr had 8 O at 2.14 to 2.27 Å (of which 2 O are now 2.74 Å away), and lies 0.4 Å off the site. At a charge of −1, with two unpaired electrons and 82% of the atoms' spin on one Re, it has 6 O at 2.07 to 2.19 Å, where Zr had 8 O at 2.14 to 2.27 Å (of which 2 O are now 2.78 to 2.91 Å away), and lies 0.4 Å off the site.", "The defect's own relaxation in HSE06 gained 0.06 eV at +3, 0.03 eV at +2, 0.02 eV at +1, 0.02 eV at 0, 0.02 eV at −1, 0.02 eV at −2 and 0.08 eV at −3.", "At a charge of +1 the defect can capture an electron from the conduction-band bottom, which frees 3.40 eV. The atoms then move, by 4.0 amu^½ Å in mass-weighted distance, and give 1.89 eV to phonons, so the emission peaks at 1.51 eV. Of that relaxation, 0.34 eV is the correction for the cell's size, mostly for the ions' polarisation beyond it. The motion and its forces are only those within the cell. By the forces that set off that motion, the phonons' mean energy is 69 meV, and so the Huang–Rhys factor is 27. That makes the band 0.85 eV wide at half its height in the cold, and 0.91 eV at 300 K. The two states' parabolas cross 0.30 eV up, which is the classical barrier to capture without light. Any error in HSE06's gap passes into these energies. Stiff modes rule the phonons' mean energy, so the Huang–Rhys factor is a lower bound. This isn't the light of a transition within Re's own d or f shells, which wasn't calculated. This hybrid's light, as it's calculated here, wasn't checked against measurement.", "Where Re has a partly filled d or f shell, its levels are less sure, since its starting structures and spins come from semilocal functionals, and a hybrid too can misplace such a shell. That near the conduction-band bottom, and at so high a charge, (−2/−3) may not lie in the gap at all, given the error of the correction for the cell's size.", "In the study in r²SCAN, the last electron at a charge of −3 is bound hardly more deeply, if at all, than one that traps itself in the perfect crystal, which gains 0.57 eV with its self-interaction avoided. So it may belong or pass to the host, and that charge may not be stable. HSE06 often makes so wide a gap too narrow, by a few tenths of an eV or, in the widest, by over 2 eV, so levels may lie further from one edge or both than is given, and one just inside the true gap may be missed."], "on DD-RSH-CAM": ["Our DFT code then relaxed the perfect cell and seven of the defect's structures in DD-RSH-CAM, on the same lattice. The perfect cell's atoms moved by up to 0.01 Å, which gained 0.12 eV, and the defect's structures were given the same moves beforehand. The valence-band top and the gap of 8.00 eV are DD-RSH-CAM's by our DFT code for the crystal's own cell, whose atoms were relaxed likewise, but on a k-mesh and with its symmetry kept. That narrowed the gap by 0.01 eV. DD-RSH-CAM's share of exact exchange falls from 100% at short range to 26% at long range, which is the inverse of the crystal's electronic permittivity, and is half way between at 0.3 Å. Where a band edge is made of d levels whose shell isn't full, DD-RSH-CAM's gap can be far too wide: by 1 to 3 eV in the monoxides from MnO to NiO (Liu et al., 2020, J. Phys.: Condens. Matter 32, 015502). In our tests it is 0.7 eV too wide in TiO₂, whose shell is empty, and in LiCoO₂, whose cobalt has no moment, it is 6.5 eV where HSE06 gives 4.2.", "At each structure's end our DFT code searched for a lower electronic state, with the net spin free. The atoms were held in that search, so it can miss a state that is lower only once they have moved. For the states that count it found none more than 0.03 eV lower.", "With r²SCAN, VASP also relaxed the states that are stable or nearly so in a larger supercell, of 252 atoms whose images lie 14.5 Å apart, and corrected them likewise. That changed their energies by +0.07 eV at +3, +0.03 eV at +2, 0.00 eV at +1, 0.00 eV at 0, 0.00 eV at −1, −0.04 eV at −2 and +0.12 eV at −3. DD-RSH-CAM wasn't run in that cell, and its energies at those charges are given the same changes. A still larger cell might move a level by up to as much again, either way. Any other charge takes the change of the nearest one that was repeated.", "Counting from the valence-band top, the study from r²SCAN's energies, in HSE06's gap of 6.4 eV, has (+3/+2) at 1.06 eV; (+2/+1) at 2.13 eV; (+1/0) at 3.16 eV; (0/−1) at 4.90 eV; (−1/−2) at 5.65 eV; (−2/−3) at 6.31 eV. That puts (+3/+2) 5.39 eV, (+2/+1) 4.32 eV, (+1/0) 3.29 eV, (0/−1) 1.54 eV, (−1/−2) 0.80 eV and (−2/−3) 0.13 eV below HSE06's conduction-band bottom.", "At a charge of +3, it has 8 O at 1.91 to 2.10 Å, where Zr had 8 O at 2.15 to 2.26 Å. At a charge of +2, with one unpaired electron and 74% of the atoms' spin on one Re, it has 8 O at 2.01 to 2.09 Å, where Zr had 8 O at 2.15 to 2.26 Å. At a charge of +1, with two unpaired electrons and 81% of the atoms' spin on one Re, it has 7 O at 1.99 to 2.10 Å, where Zr had 8 O at 2.15 to 2.26 Å (of which 1 O is now 2.76 Å away). At a charge of 0, with three unpaired electrons and 82% of the atoms' spin on one Re, it has 6 O at 2.01 to 2.16 Å, where Zr had 8 O at 2.15 to 2.26 Å (of which 2 O are now 2.75 Å away), and lies 0.4 Å off the site. At a charge of −1, with two unpaired electrons and 84% of the atoms' spin on one Re, it has 6 O at 2.06 to 2.22 Å, where Zr had 8 O at 2.15 to 2.26 Å (of which 2 O are now 2.80 to 2.91 Å away), and lies 0.4 Å off the site.", "The defect's own relaxation in DD-RSH-CAM gained 0.15 eV at +3, 0.05 eV at +2, 0.05 eV at +1, 0.04 eV at 0, 0.04 eV at −1, 0.08 eV at −2 and 0.26 eV at −3.", "Of that relaxation, 0.35 eV is the correction for the cell's size, mostly for the ions' polarisation beyond it. The motion and its forces are only those within the cell. By the forces that set off that motion, the phonons' mean energy is 70 meV, and so the Huang–Rhys factor is 28. That makes the band 0.87 eV wide at half its height in the cold, and 0.93 eV at 300 K. The two states' parabolas cross 0.74 eV up, which is the classical barrier to capture without light. Any error in DD-RSH-CAM's gap passes into these energies. Stiff modes rule the phonons' mean energy, so the Huang–Rhys factor is a lower bound. This isn't the light of a transition within Re's own d or f shells, which wasn't calculated. This hybrid's light, as it's calculated here, wasn't checked against measurement.", "Where Re has a partly filled d or f shell, its levels are less sure, since its starting structures and spins come from semilocal functionals, and a hybrid too can misplace such a shell.", "The charge −2 is stable by only 0.10 eV, which is within this method's error, so it may not be stable at all. In the study in r²SCAN, the last electron at a charge of −3 is bound hardly more deeply, if at all, than one that traps itself in the perfect crystal, which gains 0.57 eV with its self-interaction avoided. So it may belong or pass to the host, and that charge may not be stable."]}, "run_times": ["HSE06 single point, with a search for lower states, in our DFT code, 2 runs (96 atoms): 385 to 3,223 s each on 8 vCPUs (AMD EPYC).", "HSE06 relaxation, with a search for lower states, in our DFT code, 8 runs (96 atoms): 219 to 5,180 s each on 8 vCPUs (AMD EPYC, Intel Xeon).", "HSE06 band edges of the host in our DFT code (12 atoms): 14 s on 16 vCPUs (AMD EPYC).", "HSE06 relaxation of the host's own cell in our DFT code (12 atoms): 37 s on 8 vCPUs (Intel Xeon).", "HSE06 band edges of the host in our DFT code (12 atoms): 145 s on 8 vCPUs (Intel Xeon).", "DD-RSH-CAM single point, with a search for lower states, in our DFT code, 2 runs (96 atoms): 680 to 3,208 s each on 8 vCPUs (AMD EPYC).", "DD-RSH-CAM relaxation, with a search for lower states, in our DFT code, 8 runs (96 atoms): 500 to 4,073 s each on 8 vCPUs (AMD EPYC, Intel Xeon).", "DD-RSH-CAM band edges of the host in our DFT code (12 atoms): 18 s on 16 vCPUs (AMD EPYC).", "DD-RSH-CAM relaxation of the host's own cell in our DFT code (12 atoms): 68 s on 8 vCPUs (AMD EPYC).", "DD-RSH-CAM band edges of the host in our DFT code (12 atoms): 216 s on 8 vCPUs (Intel Xeon).", "HSE06 single point of a reference in our DFT code, 2 runs (2 atoms): 41 to 48 s each on 8 vCPUs (AMD EPYC).", "r²SCAN single point, with a search for lower states, in our DFT code, 8 runs (96 atoms): 43 to 151 s each on 8 vCPUs (AMD EPYC, Intel Xeon).", "r²SCAN single point of a reference in our DFT code, 2 runs (2 atoms): 6 to 8 s each on 8 vCPUs (AMD EPYC).", "G₀W₀ of the host in our DFT code (12 atoms): 8 s on 16 vCPUs (AMD EPYC).", "G₀W₀ of a doped supercell in our DFT code, 2 runs (96 atoms): 137 to 138 s each on 16 vCPUs (Intel Xeon)."]}